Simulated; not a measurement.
{"what": "Modifying a surface, as before an etch: added H, on bare rutile SnO₂(110)", "coverage": "12 H atoms in the cell, which is 9.3 per nm², or 2 for each (1×1) cell of the unreconstructed face", "series": "The coverage changes, through 2, 4, 6, 8, 12 and 18 in the cell.", "method": "Plane-wave PAW DFT in our DFT code, with a smooth cutoff centred on 570 eV, a Γ-centred 2×2 mesh, a dipole correction, and Gaussian smearing of 0.02 eV, extrapolated to zero. Slabs and gases were relaxed in r²SCAN+rVV10. RPBE, rev-vdW-DF2 and HSE06 are single points on the r²SCAN+rVV10 structures and lattice, and of those only rev-vdW-DF2 has dispersion. The cell keeps the untreated lattice, so a modified layer can be strained. Energies have no zero-point, thermal or spin–orbit terms, and none is a barrier. Each slab's energy had a search for lower electronic states, spin-polarised ones included (a lighter one in HSE06). Each gas is the lowest of a few shapes, in each functional's own lowest spin, which needn't be the measured ground state.", "starting_surface": "Sn₄₈O₉₆, over 128.8 Å². The slab was cut from the bulk crystal, with 4 trilayers, of which the lowest 2 are held. Its back is bare and relaxed. Binding on this face changes with the number of layers. On the bare slab, split water is bound about 0.1 eV (6%) more weakly than with five or six.", "search": "Basin hopping with short anneals, on the learned potentials PET-MAD-XS and PET-MAD-S (1.6), which have no spin, tried 15,137 structures, with the added atoms on the surface, in its bonds and beneath it. From the lowest, 200 more were tried on another learned potential. The lowest structures at a lower coverage (repeated at other sites) and at a neighbouring coverage (after a further search) were also tried here, first on a learned potential. The structure shown was missed by this coverage's own search, and found by a further search from a neighbouring coverage's lowest. The surface's own atoms could move, but none was added or lost. A structure didn't count if a molecule had come off (but for a hydride that hydrogen bonds hold), if two like added atoms had bonded, if one lay among the held atoms, or if it stood over 6 Å above the starting top. DFT calculated 24 of them and relaxed 13, with PET-MAD-S choosing the optimiser's steps. The lowest in this cell needn't be the real surface's form, nor one that it can reach.", "known_errors": "This surface's values haven't been checked against measurements. On elemental metals, r²SCAN+rVV10 overbound 14 measured adatoms by a mean 12% of their bonds (0.41 eV), and RPBE erred by 5%. Against nine measured enthalpies of reactions among main-group gases, the bare electronic energies were off by a mean 2% (0.16 eV) in r²SCAN+rVV10, 8% in RPBE, 5% in rev-vdW-DF2 and 2% in HSE06. Against four of tungsten's fluorides, which also lack spin–orbit coupling, r²SCAN+rVV10 overbound by a mean 7% (0.9 eV). Removal energies haven't been checked against measurements, and aren't etch rates. They can jump by several eV between coverages, with how well the hole heals. Of about 1,600 whose remaining atoms another calculation also reached, a fifth were over 10% lower with the rest in its lowest known form. RPBE's removal energies can be far below the others'. In one test each on Si, TiN and HfO₂, relaxing the slabs in RPBE at its own volume raised them by 1, 5 and 19% (up to 0.65 eV), which closed under a fifth of that difference. A second search, twice as hard and from another seed, ended over 0.05 eV a cell above or below the first in 3 of 78 plain overlayers, and in 33 of 76 rebuilt layers. Those 33 differed by a median 3% of the mean reaction energy (0.04 eV), and four by over 10%. On the same structures and one k-point, VASP differed from our DFT code by a mean 0.7% in both 173 reaction energies (0.01 eV) and 100 removal energies (0.03 eV). Lower structures can still have been missed. A rebuilt layer's shift of levels depends on the structure that its search ended in, which all the methods share. In 76 such layers a second search moved it by a mean 22% (0.24 eV) in r²SCAN+rVV10, and by up to 2 eV, with a change of sign. It moved 78 plain overlayers' shifts by a mean 4%, and seven of those by 0.05 to 0.5 eV.", "lowest_structure_in_r²SCAN+rVV10": "Back bonds broken in the cell: 14. Added atoms that lie beneath a neighbour, other than H on N, O or a halogen: 0. Atoms other than H, N, O, S and halogens that lie over 1.2 Å from the starting places that they best match: 2 Sn (up to 2.8 Å; 1 lifted by over 1.5 Å, and at most 2.1). New bonds among the surface's own atoms: 3 Sn–O. Formed, and still on the surface: 1 H₂O.", "reaction_energies_eV (negative is downhill)": [{"reaction": "1/2 H₂(g) → H(surface)", "mean_from_the_starting_surface": {"r²SCAN+rVV10": -0.56, "RPBE": -0.59, "rev-vdW-DF2": -0.66, "HSE06": -0.65}, "methods_on_its_sign": "they agree", "mean_from_8_to_12_in_the_cell": {"r²SCAN+rVV10": -0.26, "RPBE": -0.39, "rev-vdW-DF2": -0.38, "HSE06": -0.47}}, {"reaction": "H(g) → H(surface)", "mean_from_the_starting_surface": {"r²SCAN+rVV10": -2.89, "RPBE": -2.88, "rev-vdW-DF2": -3.09, "HSE06": -2.92}, "methods_on_its_sign": "they agree"}], "taking_off_an_atom": {"about": "The energy to take one atom of the surface into the gas, alone or with ligands from within 5 Å. PET-MAD-S ranked up to 12 unlike atoms that have enough within that reach, mostly with only their own and the nearest others, and DFT relaxed what the easiest of those left behind. That had no further search, so each value is an upper bound on its reaction's energy in this cell. A lone atom was taken from a modified site. Bonds and moves are net changes, since a like atom can drop into the hole. Only these products were tried.", "from_this_surface": [{"leaves_as": "H₂O(g)", "its_unpaired_electrons_in_r²SCAN+rVV10": 0, "energy_eV": {"r²SCAN+rVV10": 0.74, "RPBE": 0.33, "rev-vdW-DF2": 0.7, "HSE06": 0.55}, "methods_on_the_sign": "they agree", "its_ligands": "It had 2 of its 2 ligands already.", "atoms_tried": 12, "largest_move_of_the_rest_Å": 0.45}]}, "the_modified_layer": {"about": "All in r²SCAN+rVV10, as means over each group. For the surface's own atoms, two numbers are the values before and after the modification. Bonds are judged by distance. A back bond joins two of the starting surface's atoms, other than H and terminal groups, and counts as broken once it's 25% longer or another atom has gone into it. ICOHP (more negative for a stronger covalent bond, and not a bond energy) and the bond order ICOBI come from our DFT code's own, still provisional projection, and compare only between bonds of the same elements. Bader's charges are left out where their basins are in doubt. Löwdin's depend on the projection, and show only trends.", "added_atoms": [{"atoms": "12 H, bonded to 1 O", "height_over_those_Å": 0.44, "Bader_charge_e": 0.6, "Löwdin_charge_e": 0.39, "H–O": {"length_Å": 0.974, "ICOHP_eV": -9.21, "ICOBI": 0.78}}], "lowest_and_highest_added_atom_over_the_starting_top_Å": [-2.4, 2.44], "mean_distance_to_the_nearest_like_added_atom_Å": {"H": 2.25}, "the_surface's_atoms": [{"atoms": "9 O, bonded to 1 H of the added atoms", "rise_Å": 0.17, "Bader_charge_e": [-1.25, -1.27], "change_of_Löwdin_charge_e": 0.08, "back_bonds_an_atom": {"before": 2.3, "kept": 1.6, "broken": 0.8, "new": {"Sn": 0.1}}, "kept_back_bonds": {"to": "Sn", "length_Å": [2.019, 2.133], "ICOHP_eV": [-5.49, -3.94], "ICOBI": [0.617, 0.435]}}, {"atoms": "1 lifted O, bonded to 1 H of the added atoms", "rise_Å": 1.91, "Bader_charge_e": [-1.27, -1.31], "change_of_Löwdin_charge_e": 0.04, "back_bonds_an_atom": {"before": 3.0, "kept": 0.0, "broken": 3.0, "new": {"Sn": 2.0}}}, {"atoms": "1 lifted O, bonded to 2 H of the added atoms", "rise_Å": 2.85, "Bader_charge_e": [-1.27, -1.23], "change_of_Löwdin_charge_e": 0.07, "back_bonds_an_atom": {"before": 3.0, "kept": 0.0, "broken": 3.0}}], "broken_back_bonds_in_the_cell": 14, "held_by_hydrogen_bonds_alone": {"H₂O": 1}}, "levels_eV": {"about": "The edges are the highest filled and lowest empty levels on the mesh, from the vacuum over the top face. The whole slab's are often states of its untreated back, so the upper half's take only levels with a third or more of their weight above about the starting slab's middle, and can jump by 1 eV or more as a level crosses that share. They are a thin slab's, which may be surface states, and aren't the bulk's ionisation energy or electron affinity.", "edges": {"r²SCAN+rVV10": {"before": {"whole_slab": [-7.85, -6.41], "upper_half": [-7.85, -6.41]}, "after": {"whole_slab": [-4.34, -3.81], "upper_half": [-4.34, -2.88]}}, "HSE06": {"before": {"whole_slab": [-8.66, -6.23], "upper_half": [-8.66, -6.23]}, "after": {"whole_slab": [-4.63, -3.54], "upper_half": [-4.63, -2.57]}}}, "rise_of_the_vacuum_level_over_the_held_atoms'_potential": {"r²SCAN+rVV10": -2.44, "RPBE": -2.37, "rev-vdW-DF2": -2.47, "HSE06": -2.53}}, "other_structures": {"others_that_r²SCAN+rVV10_relaxed_to_within_0.01_to_0.2_eV_a_cell": 3, "some_with_other_sites_or_bonds (which needn't be the next lowest)": [{"r²SCAN+rVV10_energy_above_this_one_eV_a_cell": 0.13, "added_atoms": "12 H bonded to 1 O. Broken bonds of the surface's own: 12. New ones: 3."}, {"r²SCAN+rVV10_energy_above_this_one_eV_a_cell": 0.78, "added_atoms": "11 H bonded to 1 O; 1 H bonded to 1 Sn. Broken bonds of the surface's own: 8. New ones: 2."}, {"r²SCAN+rVV10_energy_above_this_one_eV_a_cell": 0.91, "added_atoms": "6 H bonded to 1 O; 6 H bonded to 1 Sn. Broken bonds of the surface's own: 0."}]}, "structure": {"about": "Relaxed in r²SCAN+rVV10, in Cartesian Å, and without its 78 deepest atoms.", "cell": [[11.709, 0.0, 0.0], [4.018, 10.997, 0.0], [0.0, 0.0, 32.0]], "added": ["H 8.55 9.14 17.32", "H 8.91 8.33 16.04", "H 6.51 8.54 15.95", "H 11.69 0.47 15.80", "H 4.23 5.72 15.79", "H 10.34 6.57 15.78", "H 5.93 3.52 15.74", "H 2.71 0.97 15.64", "H 7.24 6.27 15.35", "H 10.04 0.52 14.29", "H 14.19 8.95 12.53", "H 10.67 0.19 12.48"], "others": ["O 8.21 8.90 16.45", "Sn 3.68 8.47 15.82", "O 3.50 6.31 15.54", "O 5.76 8.09 15.51", "O 10.07 7.31 15.21", "O 2.24 1.67 15.16", "O 5.42 4.06 15.12", "O 15.61 10.95 14.99", "O 7.78 5.60 14.91", "Sn 12.58 4.50 14.68", "O 10.34 4.83 13.85", "Sn 11.99 8.24 13.78", "O 11.80 2.61 13.75", "O 13.03 6.46 13.72", "O 2.82 4.23 13.71", "O 3.76 8.26 13.70", "O 7.88 2.98 13.68", "Sn 4.01 2.52 13.67", "O 9.48 0.97 13.60", "Sn 1.17 0.87 13.60", "O 6.34 10.17 13.55", "Sn 9.18 6.48 13.54", "Sn 7.27 0.93 13.52", "Sn 6.59 4.58 13.50", "O 7.87 8.05 13.49", "Sn 8.47 10.08 13.46", "Sn 3.31 6.17 13.42", "Sn 5.83 8.20 13.37", "O 5.38 6.21 13.34", "Sn 9.89 3.00 13.27", "O 10.53 7.46 12.38", "O 2.52 1.73 12.31", "O 5.31 3.62 12.27", "O 7.97 5.42 12.25", "O 13.27 9.11 12.23", "O 11.60 0.01 12.22", "O 7.21 0.93 11.43", "O 3.29 6.41 11.40", "O 8.53 10.08 11.37", "O 5.87 8.27 11.35", "O 12.38 4.56 11.33", "O 9.80 2.77 11.32", "Sn 10.50 7.34 10.28", "Sn 2.59 1.84 10.27", "O 11.06 9.33 10.24", "Sn 5.25 3.65 10.23", "O 8.43 7.49 10.22", "O 4.67 1.67 10.21", "Sn 7.88 5.50 10.20", "Sn 13.12 9.16 10.19", "O 3.20 3.80 10.19", "O 5.82 5.64 10.18", "O 9.92 5.37 10.17", "Sn 4.02 10.98 10.17", "O 6.06 10.83 10.16", "O 9.65 0.15 10.16", "O 7.31 3.51 10.15", "O 12.53 7.20 10.15", "O 12.26 1.95 10.12", "O 3.46 9.01 10.12", "Sn 13.67 5.46 10.10", "Sn 5.85 0.00 10.08", "Sn 7.25 9.16 10.03", "Sn 4.61 7.30 10.02", "Sn 11.15 3.70 10.02", "Sn 8.48 1.83 10.01"]}, "run_times": ["r²SCAN+rVV10 relaxation of the starting surface in our DFT code, with other functionals' single points (144 atoms): 1,096 s on 16 vCPUs (AMD EPYC).", "r²SCAN+rVV10 relaxations of a gas in our DFT code, with other functionals' single points, 3 runs (1 to 3 atoms): 29 to 800 s each on 8 vCPUs (AMD EPYC).", "relaxations with the treatment undone, on the learned potential PET-MAD-S (1.6): 54 s on 16 vCPUs (AMD EPYC 9755).", "HSE06 single points in our DFT code, from r²SCAN+rVV10's states (144 atoms): 2,772 s on 32 vCPUs (AMD EPYC 9755).", "basin hopping on the learned potentials PET-MAD-XS and PET-MAD-S (1.6), 4 runs (156 atoms): 5,689 to 8,605 s each on 16 vCPUs (AMD EPYC).", "random changes to structures, with no calculation: 8 s on 4 vCPUs (AMD EPYC).", "relaxations with a learned potential, and not DFT, 4 runs (156 atoms): 2 to 30 s each on one shared H100.", "r²SCAN+rVV10 relaxations of a coverage's candidates in our DFT code, with other functionals' single points (156 atoms): 13,926 s on 16 vCPUs (Intel Xeon).", "r²SCAN+rVV10 relaxations of a coverage's candidates in our DFT code, with other functionals' single points (156 atoms): 2,338 s on 32 vCPUs (AMD EPYC).", "r²SCAN+rVV10 relaxations of the surfaces that products leave behind, in our DFT code, with other functionals' single points (153 atoms): 3,924 s on 16 vCPUs (Intel Xeon 6975P-C).", "HSE06 single points in our DFT code, from r²SCAN+rVV10's states (156 atoms): 100 s on one H100."]}